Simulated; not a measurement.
{"formula": "Mg2Pt3In", "space_group": "Cmmm", "property": "plasma frequency and Fermi velocity", "method": {"name": "r²SCAN", "program": "The DFT code and BoltzTraP2 26.3.1", "known_error": "In our tests on 28 metals, its plasma frequencies missed the measured ones by 13% in the median and were mostly too high, most of all in the magnets Fe and FeSn, at 1.7 and 2.6 times the measured."}, "notes": ["BoltzTraP2 interpolated the bands from 904 irreducible k-points. The sums over the Fermi surface are at 300 K, without spin–orbit coupling. The plasma frequency is Drude's, unscreened. All electrons are taken to have one mean free path λ, which isn't calculated. Correlations that make electrons heavier are left out."], "values": {"plasma_frequency_eV": 6.41, "rms_fermi_velocity_1e5_m_per_s": 11.5, "resistivity_times_mean_free_path_1e-16_ohm_m2": 14.3, "lowest_plasma_frequency_eV": 4.94, "highest_plasma_frequency_eV": 8.16, "resistivity_times_mean_free_path_along_best_axis_1e-16_ohm_m2": 8.89, "resistivity_times_mean_free_path_along_worst_axis_1e-16_ohm_m2": 23.8}, "structure": {"cell": {"a": 4.18, "b": 12.57, "c": 3.693}, "sites": [["Mg", "4i", 0, 0.3312, 0], ["Pt", "2c", 0.5, 0, 0.5], ["Pt", "4j", 0, 0.169, 0.5], ["In", "2a", 0, 0, 0]], "relaxed_in": "r²SCAN", "starting_structure": "a calculated one from the Alexandria database"}, "ground_state": {"method": "r²SCAN", "program": "dft", "energy_above_hull_meV_per_atom": 7, "magnetic_order": "none"}, "notes_on_the_results": {"notes": ["The plasma frequency is 8.16 eV along c, 5.67 along a and 4.94 along b, with a root mean square of 6.41. On their own k-mesh, these sums have 0.19 states per eV and atom at the Fermi level.", "The resistivity times λ is 8.89 × 10⁻¹⁶ Ω m² along c, 18.0 along a and 23.8 along b, with a harmonic mean of 14.3."]}, "run_times": {"this_property": ["r²SCAN single point with band energies, 3 runs (6 atoms, 448 k-points): from 15 s (bands at 136 k-points) to 24 s (bands at 320 k-points) on 4 vCPUs (AMD EPYC), summing to 61 s.", "r²SCAN single point with band energies, 2 runs (6 atoms, 448 k-points): 4 s (bands at 342 k-points) and 13 s (bands at 904 k-points) on 16 vCPUs (AMD EPYC).", "BoltzTraP2, band interpolation and Boltzmann transport, 3 runs (6 atoms, 5 bands): from 10 s (136 irreducible k-points) to 15 s (904 irreducible k-points) on 4 vCPUs (AMD EPYC), summing to 35 s.", "Together these used 11 vCPU-minutes."]}}